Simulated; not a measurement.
{"formula": "K2CdPdO4", "space_group": "P2/m", "property": "Bader charges", "method": {"name": "r²SCAN, with Bader's analysis of the density", "program": "our DFT code", "known_error": "In our tests on over 100 crystals, our DFT code's and VASP's mean charges of an element differed by 0.01 e in the median, and by about 0.3 e at most, in perchlorates, where our DFT code's match a calculation with all the electrons."}, "notes": ["Sites are numbered by element in the order of the structure's list, and are given only where an element's atoms differ by 0.05 e or more.", "A Bader charge is not an oxidation state: in a salt it's usually smaller, and in an alloy it also counts how the atoms share the space.", "Our own script averages the atoms' charges, and gives any maximum of the density on a bond between two like atoms of a non-metal or metalloid to those atoms.", "The remaining notes are on the crystal's structure and ground state.", "The gap of an oxide of Zn, Cd, In or tetravalent Sn in r²SCAN is often half the real one."], "values": {"mean_charges_e": {"K": 0.82, "Cd": 1.22, "Pd": 1.41, "O": -1.07}, "charges_of_unlike_sites_e": {"O1": -1.13, "O2": -1.0}, "mean_basin_volumes_Å3": {"K": 17.1, "Cd": 14.7, "Pd": 12.0, "O": 12.7}}, "structure": {"cell": {"a": 5.854, "b": 3.231, "c": 6.232, "beta": 108.53}, "sites": [["K", "1a", 0, 0, 0], ["K", "1e", 0.5, 0.5, 0], ["Cd", "1f", 0, 0.5, 0.5], ["Pd", "1g", 0.5, 0, 0.5], ["O", "2m", 0.2619, 0, 0.6818], ["O", "2n", 0.3081, 0.5, 0.322]], "relaxed_in": "r²SCAN", "starting_structure": "a calculated one from the Alexandria database"}, "ground_state": {"method": "r²SCAN", "program": "our DFT code", "energy_above_hull_meV_per_atom": 25, "magnetic_order": "none"}, "run_times": {"this_property": ["Our DFT code, r²SCAN single point with Bader charges (8 atoms, 336 k-points): 25 s on 4 vCPUs (Intel Xeon)."]}}